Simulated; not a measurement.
{"title": "Dissociative adsorption, on bare W(110): HfCl₄ dissociates at its bond to Cl", "sort": "dissociative adsorption", "process": "Steps of this sort occur in chemical vapour and atomic layer deposition. These molecules and this surface are one of many combinations that were calculated for comparison, and need not be a working process.", "equation": "HfCl₄ → HfCl₃* + Cl*", "notation": "A star marks what is bound to the surface.", "surface": "bare W(110)", "molecules": ["HfCl₄, hafnium tetrachloride"], "series": [{"series": "on several surfaces: HfCl₄ dissociates at its bond to Cl", "what_changes": "the surface", "here": "bare W(110)"}, {"series": "on bare W(110): MCl₄ dissociates at its bond to Cl", "what_changes": "the central atom M", "here": "Hf"}, {"series": "on bare W(110): HfL₄ dissociates at its bond to L", "what_changes": "the ligand L", "here": "Cl"}], "method": {"slab": "The slab was cut from the bulk crystal, with 4 atomic layers. The lowest 2 are held at the bulk's places. The cell has r²SCAN+rVV10's own lattice constants. For this record DFT relaxed all but the 32 held atoms of the slab's 64 (W₆₄), in a periodic cell of 10.95 by 10.95 Å at 109° (1.13 nm²) that is 27.5 Å high.", "dft": "Plane-wave PAW DFT in our DFT code, with a cutoff of 510 eV (around which the plane waves fade out), a 3×3 mesh of k-points centred on Γ, Gaussian smearing of 0.2 eV and a dipole correction. Each gas is one molecule in a box, at the same cutoff. Structures were converged on r²SCAN+rVV10's own forces, to 0.03 eV/Å unless a doubt says otherwise, by our optimiser, in which a learned potential only chooses the next point. Each energy is then a single point with a search for lower electronic states, magnetic ones included. The values in rev-vdW-DF2 and RPBE are such single points on r²SCAN+rVV10's structures, and not those methods' own minima or saddles. RPBE has no dispersion term, so can put a state that dispersion binds, as it does a large adsorbed molecule, far too high.", "search": "Paths were searched with the potential PET-MAD (PET-MAD-S 1.6, learned from r²SCAN without spin), with D3(BJ) added. From 8 choices of reacting atoms it relaxed 209 poses with the bonds half made, tried to climb from 32 of them to saddles, and drove the bonds from 20 other starts, and found 24 paths, repeats included. The choices were of these sorts: over one W atom; with the molecule's Hf brought to a W atom bonded to ten W, and its Cl to a W atom bonded to ten W; with only the ligand brought to a W atom bonded to ten W. A second learned potential made 167 further searches for saddles and relaxed 200 poses of the adsorbed gas. 9 of the lowest paths were then tried in DFT. The record gives one that runs downhill from the gas if there is one, and otherwise the lowest, preferring those without side reactions. Each saddle has a negative curvature in DFT, and was followed down on both sides. A lower path, or another reaction altogether, may exist. Any barrier between the gas and the path's start wasn't searched for in DFT.", "zero_point_terms": "They are harmonic, from the vibrations of 6 atoms at and around the reacting bonds, with all the others held. Each is for r²SCAN+rVV10's own states, and needn't suit a method whose value is between others.", "warnings": "The optimiser's points go through the program's interface for dynamics, which can warn of a trajectory's energy whenever the search jumps to an unrelated structure. A real change of electronic state at a given structure shows against its single point, and is then listed as a doubt."}, "known_errors": ["This sort of step missed our check against measurements. Against 10 barriers from the gas to the dissociation of H₂, CH₄ and NH₃ on elemental metals, derived from experiments, r²SCAN+rVV10 was off by 0.34 eV on average (55% of their mean size), and too low in 9. Of 24 differences over 0.3 eV between those cases, r²SCAN+rVV10 had the right sign in 24, and was off by 0.26 eV (35%) on average. Most of the references are for a rigid face, where ours relaxes. That of H₂ on Ru is on the way in from the gas, where ours is a later saddle. No precursor was checked.", "In 97 random steps of this kind, searched with one potential, a second search with twice the tries found a path more than 0.1 eV lower, or one with no barrier, in 16, where barriers averaged 0.9 eV. Three slower ones hadn't ended, and neither search can find a mechanism that wasn't among its routes.", "On our structures, mostly of non-metals, VASP's single points repeated 133 of r²SCAN+rVV10's barriers to 0.008 eV on average (1% of their mean size), and 159 reaction energies to 0.012 eV (1%). A finer k-mesh moved such values by under 0.01 eV on average (under 1%), and by 0.17 eV at most.", "Energies are electronic ones, extrapolated to no smearing, with no zero-point, thermal or entropy terms and no spin–orbit coupling. They hold for this slab and coverage, and the slab's size wasn't varied for this case."], "doubts": ["Some of these results are doubtful; see the notes after them."], "reacting_bonds": {"site_and_mechanism": "over one W atom", "bonds_to_break": ["Hf65–Cl66"], "pairs_that_the_search_drew_together": ["Hf65–W52", "Cl66–W52"]}, "outcome": "Two saddles were found on the path.", "values": [{"quantity": "barrier", "definition": "The energy of saddle 1 less that of the adsorbed complex. It's the path's largest rise from a minimum to a later saddle. The path itself starts 0.07 eV above the latter, and no barrier between those two was calculated. In rev-vdW-DF2 and RPBE, another of the path's saddles or minima gives a larger value, which is the one given.", "eV": {"r²SCAN+rVV10": 0.08, "rev-vdW-DF2": 0.13, "RPBE": 0.45}, "agreement": "The slab's 2 methods with dispersion span 0.05 eV.", "zero_point_term_to_add_eV": {"r²SCAN+rVV10": -0.01}}, {"quantity": "saddle's energy from the gas", "definition": "The energy of saddle 1 less that of the reactants apart. It's negative where the saddle lies below the gas's level. In rev-vdW-DF2 and RPBE, another of the path's saddles or minima gives a larger value, which is the one given.", "eV": {"r²SCAN+rVV10": -3.02, "rev-vdW-DF2": -2.62, "RPBE": -0.67}, "agreement": "The slab's 2 methods with dispersion agree on the sign, and span 0.40 eV, or 13% of r²SCAN+rVV10's value. RPBE, without dispersion, has the same sign as r²SCAN+rVV10.", "zero_point_term_to_add_eV": {"r²SCAN+rVV10": 0.01}}, {"quantity": "reverse barrier", "definition": "The energy of saddle 1 less that of the path's end. It's the largest such rise on the way back from the path's end. In rev-vdW-DF2 and RPBE, another of the path's saddles or minima gives a larger value, which is the one given.", "eV": {"r²SCAN+rVV10": 0.01, "rev-vdW-DF2": 0.01, "RPBE": -0.01}, "agreement": "The slab's 2 methods with dispersion span 0.00 eV.", "zero_point_term_to_add_eV": {"r²SCAN+rVV10": 0.0}}, {"quantity": "adsorption energy", "definition": "The energy of the adsorbed complex less that of the reactants apart. It's negative where the gas binds, before it reacts. Only places near the reacting sites were searched.", "eV": {"r²SCAN+rVV10": -3.09, "rev-vdW-DF2": -2.74, "RPBE": -1.12}, "agreement": "The slab's 2 methods with dispersion agree on the sign, and span 0.35 eV, or 11% of r²SCAN+rVV10's value. RPBE, without dispersion, has the same sign as r²SCAN+rVV10.", "zero_point_term_to_add_eV": {"r²SCAN+rVV10": 0.02}}, {"quantity": "reaction energy", "definition": "The energy of the path's end less that of the reactants apart. It's negative where the step releases energy. The product is the minimum in which this path ends, and may not be the lowest.", "eV": {"r²SCAN+rVV10": -3.03, "rev-vdW-DF2": -2.63, "RPBE": -0.66}, "agreement": "The slab's 2 methods with dispersion agree on the sign, and span 0.40 eV, or 13% of r²SCAN+rVV10's value. RPBE, without dispersion, has the same sign as r²SCAN+rVV10.", "zero_point_term_to_add_eV": {"r²SCAN+rVV10": 0.02}}, {"quantity": "reaction energy to the lowest product found", "definition": "The same equation's energy, to the lowest product of a separate search over sites and conformers, which a learned potential proposed and DFT relaxed. No path to that product was calculated. This case's series take this value. Its route or site, before it relaxed: with only the ligand brought to a W atom bonded to ten W. In it Hf65 is bonded to Cl69, Cl66, Cl68, W49, W64, W61 and W52; Cl67 is bonded to W52, W51 and W56.", "eV": {"r²SCAN+rVV10": -3.2, "rev-vdW-DF2": -2.79, "RPBE": -1.17}, "agreement": "The slab's 2 methods with dispersion agree on the sign, and span 0.41 eV, or 13% of r²SCAN+rVV10's value. RPBE, without dispersion, has the same sign as r²SCAN+rVV10."}], "rate_constants": {"about": "log₁₀ of rates in s⁻¹ over one saddle at one site, by harmonic transition-state theory. Each takes its method's energies, and r²SCAN+rVV10's quantum vibrations of the atoms that the zero-point terms cover, with those under 50 cm⁻¹ raised to that. The spread is that of the methods with dispersion. It isn't the whole error, since tunnelling, other paths, anharmonic motion and the other atoms' entropy are left out. None is given where a barrier is too low for the theory, or from a molecule that the method binds by under 3kT. They haven't been checked against measurements, and aren't rates of growth or etching.", "tables": [{"of": "From the adsorbed complex over saddle 1. The molecule can desorb instead, so this doesn't rank gases by how readily they react. In RPBE another saddle or minimum gives a larger rise, so there the step is probably slower.", "rates": [{"celsius": 100, "log10_per_second": {"r²SCAN+rVV10": 11.3, "rev-vdW-DF2": 11.0, "RPBE": 7.2}, "spread_in_decades": 0.3}, {"celsius": 200, "log10_per_second": {"r²SCAN+rVV10": 11.5, "rev-vdW-DF2": 11.3, "RPBE": 8.3}, "spread_in_decades": 0.2}, {"celsius": 300, "log10_per_second": {"r²SCAN+rVV10": 11.6, "rev-vdW-DF2": 11.5, "RPBE": 9.0}, "spread_in_decades": 0.1}, {"celsius": 400, "log10_per_second": {"r²SCAN+rVV10": 11.7, "rev-vdW-DF2": 11.6, "RPBE": 9.5}, "spread_in_decades": 0.1}]}]}, "notes": ["In the potential, 3 of the 24 paths that were found reached the product with no saddle."], "states": {"about": "All of these are r²SCAN+rVV10's, unless a key names another method. An atom's number is its place in the cell, and a bonded neighbour is any atom within about 1.3 times the sum of the covalent radii, which at a saddle can be a mere contact. Energies count from the surface before the step, with any arriving gas far away. An imaginary wavenumber is from DFT's curvature along a direction that the optimiser's model gave, so its size is a lower limit. Where a molecule has no bound empty level, its LUMO is a state of its box. A d band's centre is taken from 10 eV below the Fermi level to 5 eV above. The dipole is the whole cell's, and is positive where its positive end is on top.", "in_order": [{"state": "the surface before the step", "is": "a minimum", "bonded_neighbours_Å": {"W52": "10 W at 2.68 to 3.16"}, "bader_charges_e": {"W52": -0.06}, "work_function_eV": 4.99, "d_band_centres_from_the_fermi_level_eV": {"W52": -0.2}, "dipole_e_Å": 0.06}, {"state": "the arriving gas", "is": "a molecule of HfCl₄", "lengths_Å": {"Hf65–Cl66": 2.3}, "bonded_neighbours_Å": {"Hf65": "Cl69 2.30, Cl66 2.30, Cl68 2.30, Cl67 2.30", "Cl66": "Hf65 2.30"}, "bader_charges_e": {"Hf65": 2.39, "Cl66": -0.6}, "homo_lumo_gap_eV": {"r²SCAN+rVV10": 5.88}}, {"state": "the adsorbed complex", "is": "a minimum off the path, the lowest that was found with the gas whole, which may lie at another site", "energy_eV": -3.09, "lengths_Å": {"Hf65–Cl66": 2.53, "Hf65–W53": 2.76, "Cl67–W52": 2.5}, "bonded_neighbours_Å": {"W52": "Cl67 2.50, 10 W at 2.71 to 3.27, Hf65 3.14", "W53": "10 W at 2.65 to 3.27, Hf65 2.76", "Hf65": "Cl69 2.34, Cl67 2.51, Cl66 2.53, Cl68 2.53, W53 2.76, W52 3.14, W49 3.23, W56 3.23", "Cl66": "W49 2.51, Hf65 2.53", "Cl67": "W52 2.50, Hf65 2.51"}, "bader_charges_e": {"W52": 0.15, "W53": -0.28, "Hf65": 1.95, "Cl66": -0.65, "Cl67": -0.64, "sum over the atoms from the gas": -0.65}, "work_function_eV": 5.19, "dipole_e_Å": -0.07, "other_bonds_since_the_reactants": "W49–Hf65, W49–Cl66, W52–Cl67, W53–Hf65, W56–Hf65 and W56–Cl68 formed"}, {"state": "the path's start", "is": "a minimum", "energy_eV": -3.02, "lengths_Å": {"Hf65–Cl66": 2.48, "Hf65–W52": 2.8, "Cl66–W52": 2.61}, "other_bonds_since_the_reactants": "W51–Hf65, W51–Cl68, W63–Hf65, W63–Cl67, W64–Hf65 and W64–Cl69 formed"}, {"state": "saddle 1", "is": "a saddle", "energy_eV": -3.02, "lengths_Å": {"Hf65–Cl66": 2.53, "Hf65–W52": 2.78, "Cl66–W52": 2.6}, "imaginary_wavenumber_per_cm": 36, "bonded_neighbours_Å": {"W52": "Cl66 2.60, 10 W at 2.67 to 3.30, Hf65 2.78", "Hf65": "Cl68 2.48, Cl67 2.48, Cl69 2.50, Cl66 2.53, W52 2.78, W63 2.82, W64 3.09, W51 3.12", "Cl66": "Hf65 2.53, W52 2.60"}, "bader_charges_e": {"W52": 0.0, "Hf65": 1.78, "Cl66": -0.66, "sum over the atoms from the gas": -0.87}, "work_function_eV": 4.48, "dipole_e_Å": 0.38, "other_bonds_since_the_reactants": "W51–Hf65, W51–Cl68, W63–Hf65, W63–Cl67, W64–Hf65 and W64–Cl69 formed"}, {"state": "intermediate 1", "is": "a minimum", "energy_eV": -3.04, "lengths_Å": {"Hf65–Cl66": 2.98, "Hf65–W52": 2.74, "Cl66–W52": 2.6}, "other_bonds_since_the_reactants": "W49–Cl66, W51–Hf65, W51–Cl68, W53–Cl66, W63–Hf65, W63–Cl67, W64–Hf65 and W64–Cl69 formed"}, {"state": "saddle 2", "is": "a saddle", "energy_eV": -3.02, "lengths_Å": {"Hf65–Cl66": 3.28, "Hf65–W52": 2.79, "Cl66–W52": 2.61}, "imaginary_wavenumber_per_cm": 45, "bonded_neighbours_Å": {"W52": "Cl66 2.61, 10 W at 2.67 to 3.26, Hf65 2.79", "Hf65": "Cl69 2.44, Cl68 2.46, Cl67 2.52, W63 2.76, W52 2.79, W51 3.04, W64 3.13", "Cl66": "W49 2.51, W52 2.61, W53 2.62"}, "bader_charges_e": {"W52": -0.05, "Hf65": 1.67, "Cl66": -0.67, "sum over the atoms from the gas": -1.0}, "work_function_eV": 4.34, "dipole_e_Å": 0.46, "other_bonds_since_the_reactants": "W49–Cl66, W51–Hf65, W51–Cl68, W53–Cl66, W63–Hf65, W63–Cl67, W64–Hf65 and W64–Cl69 formed"}, {"state": "the path's end", "is": "a minimum", "energy_eV": -3.03, "lengths_Å": {"Hf65–Cl66": 3.38, "Hf65–W52": 2.81, "Cl66–W52": 2.61}, "bonded_neighbours_Å": {"W52": "Cl66 2.61, 10 W at 2.69 to 3.26, Hf65 2.81", "Hf65": "Cl69 2.44, Cl68 2.46, Cl67 2.61, W63 2.72, W52 2.81, W51 3.03, W64 3.13", "Cl66": "W49 2.50, W53 2.60, W52 2.61"}, "bader_charges_e": {"W52": -0.04, "Hf65": 1.64, "Cl66": -0.66, "sum over the atoms from the gas": -1.05}, "work_function_eV": 4.32, "dipole_e_Å": 0.47, "other_bonds_since_the_reactants": "W49–Cl66, W51–Hf65, W51–Cl68, W53–Cl66, W62–Cl67, W63–Hf65, W63–Cl67, W64–Hf65 and 1 more formed"}]}, "structures": {"about": "Positions in Å of the reacting groups and the atoms that hold them, with the vacuum along +z. The slab is periodic in its plane, so two bonded atoms may be printed a cell apart. The minima and saddles are r²SCAN+rVV10's.", "the path's start": "W49 3.64 5.21 12.63; W51 5.45 0.02 12.76; W52 4.60 2.64 12.67; W53 6.41 5.18 12.60; W62 3.67 -2.63 12.62; W63 2.70 -0.06 12.67; W64 1.84 2.57 12.75; Hf65 3.65 1.30 14.94; Cl66 5.04 3.34 15.15; Cl67 2.21 -0.72 15.15; Cl68 5.66 -0.12 15.31; Cl69 1.63 2.71 15.30", "saddle 1": "W49 3.63 5.20 12.65; W51 5.46 0.03 12.77; W52 4.61 2.64 12.64; W53 6.41 5.18 12.60; W62 3.67 -2.62 12.63; W63 2.70 -0.05 12.68; W64 1.82 2.56 12.72; Hf65 3.64 1.38 14.92; Cl66 4.81 3.62 15.04; Cl67 2.23 -0.65 15.17; Cl68 5.66 0.01 15.35; Cl69 1.57 2.73 15.27", "saddle 2": "W49 3.60 5.20 12.66; W51 5.50 0.05 12.73; W52 4.61 2.60 12.63; W53 6.40 5.14 12.66; W62 3.67 -2.61 12.67; W63 2.70 -0.05 12.65; W64 1.83 2.55 12.76; Hf65 3.71 1.22 14.88; Cl66 4.89 4.27 14.61; Cl67 2.67 -1.07 15.02; Cl68 5.82 0.05 15.34; Cl69 1.83 2.69 15.39", "the path's end": "W49 3.60 5.20 12.66; W51 5.51 0.05 12.72; W52 4.60 2.59 12.64; W53 6.40 5.14 12.66; W62 3.68 -2.60 12.69; W63 2.69 -0.04 12.63; W64 1.83 2.55 12.77; Hf65 3.68 1.15 14.87; Cl66 4.89 4.29 14.60; Cl67 2.76 -1.30 14.89; Cl68 5.80 0.00 15.34; Cl69 1.84 2.66 15.41"}, "notes_on_the_results": {"doubts": ["Another proposed path, which might be lower, came to nothing in DFT. It reacted in another way first."]}, "run_times": ["search for the step's paths with the learned potential PET-MAD and D3(BJ) (69 atoms): 3,103 s on 16 vCPUs (AMD EPYC).", "first guesses at the step's saddles with the learned potential PET-MAD and D3(BJ) (69 atoms): 174 s on 16 vCPUs (AMD EPYC).", "searches for saddles and their ends with a learned potential, and not DFT, 3 runs (69 atoms): 24 to 108 s each on one shared H100.", "turning groups about their bonds, with no energies: 3 s on 4 vCPUs (AMD EPYC).", "relaxations with a learned potential, and not DFT, 2 runs (69 atoms): 27 to 31 s each on one shared H100.", "checks of the proposed structures with the learned potential PET-MAD and D3(BJ), 2 runs (69 atoms): 9 to 73 s each on 8 vCPUs (AMD EPYC).", "r²SCAN+rVV10 relaxation in our DFT code, with the learned potential PET-MAD choosing the steps, 9 runs (64 to 69 atoms): 101 to 249 s each on 16 vCPUs (AMD EPYC).", "r²SCAN+rVV10 single point in our DFT code, with a search for lower electronic states, 14 runs (64 to 69 atoms): 488 to 1,023 s each on 16 vCPUs (AMD EPYC).", "r²SCAN+rVV10 relaxation of a molecule in our DFT code, with the learned potential PET-MAD choosing the steps (5 atoms): 16 s on 8 vCPUs (AMD EPYC).", "r²SCAN+rVV10 single point of a molecule in our DFT code, with a search for lower electronic states (5 atoms): 28 s on 8 vCPUs (AMD EPYC).", "r²SCAN+rVV10 search for saddles and their ends in our DFT code, with the learned potential PET-MAD choosing the steps (69 atoms): 13,853 s on 16 vCPUs (Intel Xeon).", "search for the lowest product with the learned potential PET-MAD and D3(BJ) (69 atoms): 181 s on 16 vCPUs (Intel Xeon).", "rev-vdW-DF2 single point in our DFT code, with a search for lower electronic states, 2 runs (64 to 69 atoms): 390 to 463 s each on 16 vCPUs (AMD EPYC).", "RPBE single point in our DFT code, with a search for lower electronic states, 2 runs (64 to 69 atoms): 322 to 524 s each on 16 vCPUs (AMD EPYC).", "rev-vdW-DF2 single point of a molecule in our DFT code, with a search for lower electronic states (5 atoms): 20 s on 8 vCPUs (AMD EPYC).", "RPBE single point of a molecule in our DFT code, with a search for lower electronic states (5 atoms): 10 s on 8 vCPUs (AMD EPYC).", "rev-vdW-DF2 single points on 4 structures in our DFT code, with a search for lower electronic states (69 atoms): 1,444 s on 16 vCPUs (AMD EPYC).", "RPBE single points on 4 structures in our DFT code, with a search for lower electronic states (69 atoms): 1,645 s on 16 vCPUs (AMD EPYC).", "r²SCAN+rVV10 force constants by finite differences in our DFT code, 5 runs (64 to 69 atoms): 248 to 1,584 s each on 16 vCPUs (AMD EPYC).", "r²SCAN+rVV10 force constants by finite differences in our DFT code (5 atoms): 83 s on 8 vCPUs (AMD EPYC)."]}